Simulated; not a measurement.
{"formula": "Fe6IrGe", "space_group": "P4/mmm", "property": "Mössbauer parameters", "of": {"nucleus": "193Ir"}, "method": {"name": "r²SCAN", "program": "dft", "known_error": "These runs use the DFT code's usual PAW data, as the ground state did."}, "notes": ["The hyperfine field rests on the calculated magnetic order, leaves out its orbital and dipolar parts, which can be as large, and isn't given as a value. It has hardly been tested at this nucleus, and may be several times off.", "Spin–orbit coupling is left out, which can move the gradients at and beside Ir. In our tests it moved some heavy elements' by next to nothing, and Bi's in Bi₂Se₃ by over half.", "The gradients are those of the magnetic state, whose order, uneven filling of the orbitals or slight distortion can give a site a gradient or an asymmetry that the structure's symmetry forbids.", "The remaining notes are on the crystal's structure and ground state.", "r²SCAN puts the magnetic metals Cr, Fe and Co too low in energy beside many of their compounds, so one that has been made can seem unstable, most of all where that element is among its competing phases.", "The magnetic orders were compared without spin–orbit coupling, which is strong on Ir, and can change which is lowest.", "r²SCAN can give a metal moments that are too large, or that the real one lacks, and can choose the wrong order."], "structure": {"cell": {"a": 4.152, "c": 5.831}, "sites": [["Fe", "1a", 0, 0, 0], ["Fe", "1d", 0.5, 0.5, 0.5], ["Fe", "4i", 0, 0.5, 0.2507], ["Ir", "1b", 0, 0, 0.5], ["Ge", "1c", 0.5, 0.5, 0]], "relaxed_in": "r²SCAN", "starting_structure": "a calculated one from the Open Quantum Materials Database"}, "values": {"sites": {"Ir": {"isomer_shift_mm_per_s": 0.83, "quadrupole_splitting_mm_per_s": -0.69, "Vzz_1e21_V_per_m2": -4.48, "asymmetry": 0, "Vzz_axis": "along c", "contact_hyperfine_field_T": null}}}, "ground_state": {"method": "r²SCAN", "program": "dft", "energy_above_hull_meV_per_atom": 50, "magnetic_order": "ferromagnetic"}, "notes_on_the_results": {"notes": ["The parameters are for atoms at rest. Velocities are for the γ ray of 73 keV. The splitting has the sign of eQVzz, for the ground level's tabulated quadrupole moment Q of +751 mb (Stone, IAEA, INDC(NDS)-0833, 2021).", "At Ir the calculation gives a contact hyperfine field of −146.0 T, counted as positive along the crystal's net spin moment.", "By Löwdin's projections in the DFT code, Ir's d orbitals hold 8.11 electrons, and dxy + dx²−y² − (dxz + dyz)/2 − dz² is −0.03, with z along the axis of Vzz. These counts move charge from anions to cations, so they compare only between sites with like neighbours, and to about 0.03 electron. A positive imbalance makes Vzz more positive, but uneven p orbitals, which aren't counted, often outweigh it.", "The isomer shift is against Ir metal, from the density at the nucleus by a straight line that is fitted to the measured shifts of 7 sites. So few sites make the known error itself unsure, and five of them are complex ions, which we calculated in salts of our own choice."]}, "run_times": {"this_property": ["r²SCAN single point with electric field gradients (8 atoms, 3,920 k-points, spin-polarised): 80 s on 16 vCPUs (Intel Xeon).", "r²SCAN single point with electric field gradients on a coarser k-mesh as a check (8 atoms, 1,792 k-points, spin-polarised): 62 s on 4 vCPUs (Intel Xeon).", "r²SCAN single point (8 atoms, 864 k-points, spin-polarised): 92 s on 4 vCPUs (AMD EPYC).", "Together these used 32 vCPU-minutes."]}}